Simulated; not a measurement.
{"series": "adsorption of a growth species, as the face changes (reaction: InCH₃(g) → InCH₃*; crystal: AlN; cover: H)", "what_changes": "the face", "about": "These values are gathered from the members' own records, and the series may have further members that aren't given here. A pair of members is compared in the methods that have both. The methods disagree on it if two put it in opposite orders, each by more than any stated margin, and it's otherwise too close to tell if one is within that margin. Signs are counted likewise. A percentage is null where the mean size is within the margin. Agreement between methods doesn't show that they're right.", "quantities": [{"quantity": "the adsorption energy, in eV", "methods_and_checks": ["Plane-wave PAW DFT on slabs in the DFT code, with no zero-point terms. A learned potential proposed the structures, r²SCAN+rVV10 converged them, and any other method is a single point on those. This sort of step hasn't been checked against measurements. Where 17 of our saddles' energies from the gas were set against experiments, mostly for small molecules on silicon and metals, r²SCAN+rVV10 was off by 0.38 eV on average (70% of their mean size), and too low in 16. On the same structures the error was 0.30 eV (55%) in rev-vdW-DF2, 0.28 eV (51%) in RPBE. RPBE has no dispersion term, so can put a state that dispersion binds, as it does a large adsorbed molecule, far too high. The methods' agreement is therefore also counted without it."], "members": [{"member": "(0001), with one top atom in four uncovered", "r²SCAN+rVV10": -2.74, "HSE06-D3(BJ)": -2.86, "rev-vdW-DF2": -2.38, "RPBE": -1.86, "ωB97M-V": -2.62}, {"member": "(0001)-2×2 with N adatoms", "note": "Its own record lists a doubt. It opens a bond of the surface's as it binds.", "r²SCAN+rVV10": -1.52, "HSE06-D3(BJ)": -1.66, "rev-vdW-DF2": -1.22, "RPBE": -0.7, "ωB97M-V": -1.47}], "agreement": {"margin": 0.03, "all methods but RPBE": {"on_each_member's_sign": {"agree": 2, "disagree": 0}, "on_each_pair's_order": {"agree": 1, "disagree": 0}}, "all methods": {"on_each_member's_sign": {"agree": 2, "disagree": 0}, "on_each_pair's_order": {"agree": 1, "disagree": 0}}, "HSE06-D3(BJ) against r²SCAN+rVV10": {"on_each_member's_sign": {"agree": 2, "disagree": 0}, "on_each_pair's_order": {"agree": 1, "disagree": 0}, "mean_difference": -0.13, "mean_absolute_difference_as_percent_of_the_mean_size": 6.1, "mean_absolute_difference_in_changes_between_members_as_percent_of_their_mean_size": 1.6}, "rev-vdW-DF2 against r²SCAN+rVV10": {"on_each_member's_sign": {"agree": 2, "disagree": 0}, "on_each_pair's_order": {"agree": 1, "disagree": 0}, "mean_difference": 0.33, "mean_absolute_difference_as_percent_of_the_mean_size": 15.5, "mean_absolute_difference_in_changes_between_members_as_percent_of_their_mean_size": 4.9}, "ωB97M-V against r²SCAN+rVV10": {"on_each_member's_sign": {"agree": 2, "disagree": 0}, "on_each_pair's_order": {"agree": 1, "disagree": 0}, "mean_difference": 0.085, "mean_absolute_difference_as_percent_of_the_mean_size": 4.0, "mean_absolute_difference_in_changes_between_members_as_percent_of_their_mean_size": 5.7}, "RPBE against r²SCAN+rVV10": {"on_each_member's_sign": {"agree": 2, "disagree": 0}, "on_each_pair's_order": {"agree": 1, "disagree": 0}, "mean_difference": 0.85, "mean_absolute_difference_as_percent_of_the_mean_size": 39.9, "mean_absolute_difference_in_changes_between_members_as_percent_of_their_mean_size": 4.9}}}]}